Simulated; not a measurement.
{"formula": "KNa3Cu2P2", "space_group": "Pm", "property": "band gap", "method": {"name": "HSE06, without phonons or spin–orbit coupling, but for the values that name the coupling", "program": "dft", "known_error": "In our tests on 80 compounds of Cu or Ag, HSE06 missed the measured gap by 0.35 eV on average, and was usually too narrow."}, "notes": ["Coordinates of k are in the reciprocal axes of the conventional cell."], "values": {"band_gap_eV": 1.33, "gap_type": "indirect", "valence_top_at": "zone-boundary point k = (0.5, 0, −0.5)", "conduction_bottom_at": "Γ", "least_direct_gap_eV": 1.83, "least_direct_gap_at": "zone-boundary point k = (0.5, 0, −0.5)", "band_gap_with_spin_orbit_eV": 1.32}, "structure": {"cell": {"a": 5.546, "b": 5.277, "c": 5.972, "beta": 103.94}, "sites": [["K", "1a", 0, 0, 0], ["Na", "1a", 0.3582, 0, 0.6699], ["Na", "1b", 0.0891, 0.5, 0.3703], ["Na", "1b", 0.7329, 0.5, 0.6896], ["Cu", "2c", 0.553, 0.2529, 0.1894], ["P", "1a", 0.7849, 0, 0.4536], ["P", "1b", 0.317, 0.5, 0.923]], "relaxed_in": "r²SCAN", "starting_structure": "a calculated one from the Open Quantum Materials Database"}, "ground_state": {"method": "r²SCAN", "program": "dft", "energy_above_hull_meV_per_atom": 27, "band_gap_eV": 0.87, "magnetic_order": "none"}, "notes_on_the_results": {"notes": ["The gap with spin–orbit coupling is HSE06's, less the 0.01 eV that the coupling takes from the gap in r²SCAN on this structure."]}, "run_times": {"this_property": ["HSE06 single point with band energies (8 atoms, 90 k-points, bands at 5 k-points): 31 s on 16 vCPUs (Intel Xeon).", "r²SCAN+SOC single point with band energies (8 atoms, 90 k-points, with a search for the band edges over many further k-points): 34 s on 16 vCPUs (Intel Xeon).", "Together these used 17 vCPU-minutes.", "Of these, the runs added for a study of the band edges with spin–orbit coupling (methods run: r²SCAN+SOC) used 9.1 vCPU-minutes.", "A calculation may also rest on runs that weren't added for it."]}}